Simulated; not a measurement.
{"formula": "GaNbO4", "space_group": "C2/m", "property": "Seebeck coefficient against doping and temperature", "of": {"carriers": "holes"}, "method": {"name": "Boltzmann equation at a constant relaxation time, on r²SCAN's bands with spin–orbit coupling", "program": "The DFT code and BoltzTraP2 26.3.1", "known_error": "In our only tests with gaps over 1 eV in r²SCAN, on three oxides and TiCoSb, whose gaps reach 2.2 eV, it fell short of all 14 measured coefficients, typically by a third."}, "notes": ["BoltzTraP2 interpolated the bands from 444 k-points that symmetry leaves distinct, and misses further points near the edges by about 2 meV.", "Each mass is that of one parabolic band with as many holes and the same conductivity or Seebeck coefficient.", "The values without an axis are for grains of all orientations side by side. In so low a symmetry the axes are the conductivity's principal ones, which are found anew at each doping and temperature.", "While one sign of carrier conducts, the coefficient depends on how the relaxation time changes with energy, and not on its length. The second set of values has scattering in proportion to the density of states, which in doped crystals missed measurements by more, nearly always falling short, and sometimes had the wrong sign.", "Doping only moves the Fermi level in the static crystal's bands, which is crude at 10²¹ per cm³. Phonon drag and polarons are left out, and whether the crystal can be so doped or so heated isn't calculated.", "The remaining notes are on the crystal's structure and ground state.", "In a wide-gap oxide of Ti, V, Nb, Ta, Mo or W, the gap in r²SCAN is typically 0 to 15% below the measured edge of absorption, by our tests."], "caution": "Some of these results are doubtful; see the notes after them.", "structure": {"cell": {"a": 12.491, "b": 3.795, "c": 6.622, "beta": 107.9}, "sites": [["Ga", "4i", 0.1976, 0, 0.316], ["Nb", "4i", 0.1035, 0, 0.7323], ["O", "4i", 0.0543, 0, 0.3649], ["O", "4i", 0.1379, 0, 0.0162], ["O", "4i", 0.259, 0, 0.6454], ["O", "4i", 0.3621, 0, 0.2979]], "relaxed_in": "r²SCAN", "starting_structure": "a measured one from the Crystallography Open Database"}, "values": {"net_doping_per_cm3": [1e+18, 1e+19, 1e+20, 1e+21], "seebeck_coefficient_microvolt_per_K": {"300 K": [750, 552, 353, 158], "600 K": [812, 614, 415, 218], "900 K": [849, 651, 452, 255]}, "seebeck_coefficient_with_scattering_by_density_of_states_microvolt_per_K": {"300 K": [738, 540, 342, 147], "600 K": [793, 595, 396, 198], "900 K": [823, 625, 426, 228]}, "seebeck_coefficient_by_axis_microvolt_per_K": {"best conducting": {"300 K": [750, 552, 354, 156], "600 K": [806, 608, 409, 211], "900 K": [839, 640, 442, 244]}, "second": {"300 K": [714, 516, 318, 160], "600 K": [871, 673, 474, 276], "900 K": [904, 706, 507, 308]}, "third": {"300 K": [792, 594, 396, 179], "600 K": [807, 609, 412, 224], "900 K": [879, 681, 483, 292]}}, "conductivity_over_relaxation_time_1e18_per_ohm_m_s": {"300 K": [0.0085, 0.085, 0.84, 8.1], "600 K": [0.0075, 0.075, 0.75, 7.3], "900 K": [0.0066, 0.066, 0.66, 6.4]}, "conductivity_over_relaxation_time_by_axis_1e18_per_ohm_m_s": {"best conducting": {"300 K": [0.022, 0.22, 2.2, 21], "600 K": [0.019, 0.19, 1.9, 18], "900 K": [0.016, 0.16, 1.6, 16]}, "second": {"300 K": [0.002, 0.02, 0.19, 1.6], "600 K": [0.002, 0.02, 0.2, 2.1], "900 K": [0.0023, 0.023, 0.23, 2.4]}, "third": {"300 K": [0.0014, 0.014, 0.14, 1.4], "600 K": [0.0014, 0.014, 0.14, 1.3], "900 K": [0.0013, 0.013, 0.13, 1.3]}}, "fermi_level_below_the_valence_band_top_eV": {"300 K": [-0.17, -0.11, -0.05, 0.02], "600 K": [-0.39, -0.27, -0.15, -0.02], "900 K": [-0.62, -0.44, -0.26, -0.07]}, "conductivity_mass_in_electron_masses": {"300 K": [3.3, 3.3, 3.3, 3.5], "600 K": [3.7, 3.8, 3.8, 3.9], "900 K": [4.2, 4.3, 4.3, 4.4]}, "seebeck_mass_in_electron_masses": {"300 K": [7.3, 7.3, 7.2, 6.6], "600 K": [5.9, 5.9, 5.9, 5.6], "900 K": [5.2, 5.2, 5.2, 5.1]}, "highest_power_factor_over_relaxation_time_1e10_W_per_m_K2_s": {"300 K": 20, "600 K": 35, "900 K": 42}, "doping_at_that_power_factor_per_cm3": {"300 K": 8e+20, "600 K": 1e+21, "900 K": 1e+21}, "seebeck_coefficient_at_that_power_factor_microvolt_per_K": {"300 K": 173, "600 K": 218, "900 K": 255}, "gap_of_these_bands_eV": 4.04}, "ground_state": {"method": "r²SCAN", "program": "dft", "energy_above_hull_meV_per_atom": 0, "magnetic_order": "none"}, "notes_on_the_results": {"notes": ["The bands have a gap of 4.05 eV, against a gap of 4.05 eV without spin–orbit coupling.", "Within 0.3 eV of their top, the valence bands have maxima at a point near k = (0.01, 0.53, 0.02) (2 valleys), at the zone-boundary point k = (0.5, 0.5, 0) (one valley, 0.06 eV lower), at a point near k = (1, 0.43, −0.5) (2 valleys, 0.10 eV lower) and at a point near k = (0.85, 0.46, −0.23) (4 valleys, 0.19 eV lower). Here k is in the reciprocal axes of the conventional cell. Valleys with a barrier of under 15 meV between them count as one.", "The highest power factor is sought among the dopings of 10¹⁷ to 10²¹ per cm³ that give the coefficient the carriers' own sign, and leave the Fermi level within 0.5 eV of the gap. At 600 and 900 K it is still rising at one of those limits.", "The remaining notes are on the crystal's structure and ground state.", "The crystal's relaxation began in space group C2 with 12 atoms in the primitive cell, and ended within 0.03 Å of the higher symmetry of space group C2/m."]}, "run_times": {"this_property": ["r²SCAN+SOC single point with band energies, 3 runs (12 atoms, 72 k-points): from 31 s (bands at 80 k-points) to 3.0 min (bands at 300 k-points) on 16 vCPUs, summing to 4.3 min.", "BoltzTraP2, band interpolation and Boltzmann transport (12 atoms, 14 bands, 444 irreducible k-points): 9 s on 4 vCPUs (AMD EPYC).", "BoltzTraP2, band interpolation and search for valleys (12 atoms, 14 bands, 444 irreducible k-points): 5 s on 4 vCPUs (AMD EPYC).", "Together these used 70 vCPU-minutes."]}}